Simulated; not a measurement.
{"formula": "EuPd2Sb2", "space_group": "P4/nmm", "property": "magnetic ground state among collinear orders", "method": {"name": "r²SCAN", "program": "dft", "known_error": "On compounds whose moments are Eu's in our tests, it told rightly whether a magnet has a net moment or is an antiferromagnet in 40 of 65, gave a net moment to 25 of the 51 antiferromagnets, and gave moments to all 6 that have no magnetic order. Its competing phases and elements may have used one too. Put on one zero, their energies agreed within 0.13 meV per atom in nine of ten, but about one magnetic run in fifty ended in another state."}, "notes": ["The moments are spins alone, and a site's is that within a sphere whose radius is about 0.4 of its atom's shortest bond.", "The values with spin–orbit coupling rest on a further run, with no atom moved and the spins started along c. All the others leave it out.", "r²SCAN can make the volume of a compound of divalent Eu 5% too small.", "r²SCAN puts europium's filled 4f states too high, which often closes a gap.", "r²SCAN can choose the wrong magnetic order in a metal."], "caution": "Some of these results are doubtful; see the notes after them.", "values": {"magnetic_order": "antiferromagnetic", "kind_of_order_is_decided_in_this_method": true, "net_moment_μB_per_formula_unit": 0.0, "site_moments_μB": {"Eu": [6.85, -6.85]}, "with_spin_orbit": {"sizes_of_spin_moments_μB": {"Eu": 6.81}}, "without_it_on_the_same_k_points": {"sizes_of_spin_moments_μB": {"Eu": 6.86}}, "list_of_orders": [{"order": "the ground state's order (spins opposed in all of the Eu–Eu pairs at 4.63 Å, half at 6.11 Å and half at 6.45 Å)", "energy_meV_per_magnetic_atom": -9.6}, {"order": "spins opposed in half of the Eu–Eu pairs at 4.63 Å, half at 6.11 Å and half at 6.45 Å", "energy_meV_per_magnetic_atom": -7.1}, {"order": "spins opposed in none of the Eu–Eu pairs at 4.63 Å, all at 6.11 Å and all at 6.45 Å", "energy_meV_per_magnetic_atom": -6.9}, {"order": "spins opposed in none of the Eu–Eu pairs at 4.63 Å, all at 6.11 Å and none at 6.45 Å", "energy_meV_per_magnetic_atom": -5.1}, {"order": "parallel spins", "energy_meV_per_magnetic_atom": 0}]}, "structure": {"origin_choice": 2, "cell": {"a": 4.627, "c": 10.717}, "sites": [["Eu", "2c", 0.25, 0.25, 0.2408], ["Pd", "2a", 0.75, 0.25, 0], ["Pd", "2c", 0.25, 0.25, 0.6288], ["Sb", "2b", 0.75, 0.25, 0.5], ["Sb", "2c", 0.25, 0.25, 0.872]], "relaxed_in": "r²SCAN", "starting_structure": "a calculated one from the Materials Project"}, "measured": ["The measured magnetic order is antiferromagnetic, down to 1.8 K, by magnetic susceptibility, on a single crystal (Das et al., arXiv:0912.1550, 2009).", "A real order can be non-collinear, or repeat over a longer distance than any of the few arrangements that are calculated."], "ground_state": {"method": "r²SCAN", "program": "dft", "energy_above_hull_meV_per_atom": 0}, "notes_on_the_results": {"notes": ["By their coarse meshes of k-points, the list's energies can be several meV off.", "Learned potentials relaxed some other structures of this formula and put them higher, and DFT didn't calculate them, so one may still be lower.", "Spins are opposed in all of the Eu–Eu pairs at 4.63 Å and in half at 6.11 Å. The spins form alternating (110) layers, 3.3 Å apart.", "This is the lowest state found from six collinear starts. The list's distances and energies, per Eu, are from rougher runs with fewer k-points, on the structure relaxed from parallel spins. With the full k-points, and relaxed only where that promised a gain, this state lies 7.4 meV per Eu below parallel spins. Relaxing this order promised next to no gain, so its structure is the one to which the parallel start relaxed. The list leaves out further states, from −4.2 up.", "Spin–orbit coupling takes the ground state's density of states at the Fermi level from 0.54 to 0.77 per eV per atom. So large a change may come from a sharp peak, and is then unreliable."]}}